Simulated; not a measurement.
{"step": "RhCp(CO)* → Rh(Cp)* + CO*", "abbreviations": {"Cp": "cyclopentadienyl, C5H5"}, "face": "Rh(100)", "about": "Part of a network of reactions for the thermal atomic layer deposition of Rh on itself. The slab was cut from the crystal at rev-vdW-DF2's lattice (a = 3.811 Å), and is 7.6 Å thick, with its lowest 60% of atoms held. In rev-vdW-DF2 its surface energy is 14% above that of the lowest face that was tried, (111). In rev-vdW-DF2's tests of this slab with Cl, CO and an adatom, a finer k-mesh than the energies' moved an energy of adsorption by up to 0.01 eV (0.6%), a wider cell (where the site was the same) by 0.007 eV (0.4%), and more held layers by 0.02 eV (1.1%), where the percentages are of those energies' mean size.", "method": "Plane-wave PAW DFT in our DFT code. rev-vdW-DF2 made the structures and vibrations, from starts that learned potentials proposed, and r²SCAN+rVV10, optB88-vdW and RPBE are single points on those structures. optB88-vdW is close kin to rev-vdW-DF2, so their agreement shows little, and RPBE has no dispersion, so it binds large fragments too weakly. A star marks what is adsorbed. Each fragment is alone in its cell on a clean face, where a film that grows is crowded and rough. Energies are electronic, with no zero-point energy unless they say so. The slab is Rh80, with its lowest 48 atoms held, in a cell of 1.16 nm² by 25 Å, with a dipole correction. Its k-mesh is 2×2 shifted for structures and 3×3 for energies, which are extrapolated from a Gaussian smearing of 0.2 eV. Each energy had a search for lower electronic states. rev-vdW-DF2's also tested for a magnet, and the other methods have spin only where it found one. Wavenumbers are with the slab held still, so by the reduced mass the stretch of a bond to one of its atoms is too low, by up to about half where that atom is much the lighter. Reactants and products are each at their lowest found, and apart, from runs that aren't among those timed here. Atoms count as bonded within 1.22 times the sum of their covalent radii plus 0.1 Å, and hollows of different stacking aren't told apart.", "search": "The learned potential PET-MAD began 18 scans and 40 guesses with the bonds half made, and refined the lowest, which it also tried at 24 other places. Another learned potential climbed from 32 copies of the lowest tops. DFT tried 1 of the lowest paths, and a lower one may exist. Moves between sites and conformers are taken to be faster than the step. One calculator jumped between all these structures, which is the likely cause of any warning on its trajectory's energy.", "known_errors": ["Against 15 barriers of small molecules on Ru, Rh, Ir and NiAl, derived from measurements (three are those of functionals that match molecular beams, one of them RPBE), the mean absolute error was 0.41 eV (46% of the mean size) in rev-vdW-DF2, 0.50 (55%) in r²SCAN+rVV10, 0.35 (39%) in optB88-vdW and 0.16 (18%) in RPBE. On average rev-vdW-DF2 put the 7 from the gas 0.56 eV (77%) too low, the 5 splittings on the surface 0.29 eV (31%) too low and the 3 recombinations 0.28 eV (22%) too high. In rev-vdW-DF2, 29 differences between them of over 0.2 eV (0.87 on average) were 58% off, and 86% had the right sign. So rev-vdW-DF2 missed our pass mark (0.2 eV and 25%, with differences under 50% off and 85% right in sign). RPBE met it. Trends between faces are barely tested. No measured case had a halogen, a precursor or a large ligand, or was on Mo or a silicide.", "In all 26 whole reactions that were checked against tabulated enthalpies (of metal halides, carbonyls and RuO₄), all four methods put the way from the gaseous precursor to the film too far uphill, by a mean 1.6 to 1.9 eV a molecule (47% to 57% of the mean size). Their spread doesn't show this error, and how it's shared among the steps is unknown.", "A random 162 steps were searched again on PET-MAD alone, about three times as hard and from another seed. In rev-vdW-DF2 its top was over 0.1 eV lower (about 14% of a typical barrier) in 24, and that much higher in 11. Only 10 of the lower ones were converged saddles that lead to the products, and those were at most 0.5 eV lower.", "As a test of the program alone, VASP made r²SCAN+rVV10 single points on the same structures for 1099 steps of smaller fragments without spin. Its barriers differed from our DFT code's by a mean 0.004 eV (0.6% of their mean size), and by at most 0.03."], "outcome": "The top is a saddle that was converged on DFT's forces, with a negative curvature along its mode. DFT relaxations from its two sides gave the structures before and after it. Those could stop at 0.05 eV/Å, so either may be a shelf and no true minimum.", "top_above_the_reactants_eV": {"rev-vdW-DF2": 0.08, "r²SCAN+rVV10": 0.12, "optB88-vdW": 0.05, "RPBE": 0.0, "range": "0.12 eV, of values near zero (0.07 eV without RPBE)"}, "reaction_energy_eV": {"rev-vdW-DF2": 0.03, "r²SCAN+rVV10": 0.18, "optB88-vdW": -0.09, "RPBE": -0.85, "range": "1.03 eV, 358% of their mean size (0.27 eV without RPBE)", "signs": "differ"}, "rates": {"about": "By transition-state theory, at kT/h over the highest in free energy of the top and the two sides, with no tunnelling, diffusion or count of equivalent paths. Where two fragments meet, a constant is per site, and is to be multiplied by both coverages. The adsorbate's atoms vibrate harmonically on a rigid slab, with imaginary modes and those under 50 cm⁻¹ raised to that, which understates the entropy of what is loosely bound.", "°C": [200, 300, 400], "forward": {"rev-vdW-DF2_zero_point_change_to_the_top_eV": 0.0, "rev-vdW-DF2_prefactor_over_the_top_at_300_°C_per_s": "5.3e+12", "log10_rate_constant_per_s": {"rev-vdW-DF2": [11.9, 12.1, 12.2], "r²SCAN+rVV10": [11.4, 11.7, 11.9], "optB88-vdW": [12.2, 12.3, 12.4], "RPBE": [12.7, 12.7, 12.8], "range": [1.3, 1.0, 0.9], "range_without_RPBE": [0.8, 0.6, 0.5]}}, "backward": {"rev-vdW-DF2_zero_point_change_to_the_top_eV": -0.11, "rev-vdW-DF2_prefactor_over_the_top_at_300_°C_per_s": "9.1e+10", "log10_rate_constant_per_s": {"rev-vdW-DF2": [11.6, 11.5, 11.4], "r²SCAN+rVV10": [12.7, 12.4, 12.2], "optB88-vdW": [10.6, 10.7, 10.7], "RPBE": [3.1, 4.5, 5.5], "range": [9.6, 7.9, 6.7], "range_without_RPBE": [2.1, 1.7, 1.5]}}}, "in_rev-vdW-DF2": {"apart": {"RhCp(CO)*": "Rh to 4 Rh; C to 1 Rh (×4); C to 2 Rh", "Rh(Cp)*": "Rh to 4 Rh", "CO*": "C to 2 Rh"}, "along_the_path": {"before": {"eV_against_the_top_on_the_structures_mesh": -0.07, "parting_Rh1–O13_Å": 2.24, "bonded": "Rh to 4 Rh; C to 1 Rh (×4); C to 2 Rh"}, "top": {"eV_against_the_top_on_the_structures_mesh": 0.0, "parting_Rh1–O13_Å": 2.84, "bonded": "Rh to 4 Rh; C to 1 Rh (×4); C to 2 Rh"}, "after": {"eV_against_the_top_on_the_structures_mesh": -0.04, "parting_Rh1–O13_Å": 3.56, "bonded": "Rh to 4 Rh; C to 1 Rh (×4); C to 2 Rh"}}, "at_the_top": {"bonds_to_the_slab_Å": {"Rh1–Rh(s)": [2.49, 2.49, 2.7, 2.7], "C2–Rh(s)": [2.25], "C6–Rh(s)": [2.25], "C8–Rh(s)": [2.11], "C10–Rh(s)": [2.11], "C12–Rh(s)": [2.0, 2.0]}, "own_bonds_Å": {"Rh1–C4": 2.02, "C2–C4": 1.47, "C4–C6": 1.47, "C6–C8": 1.47, "C2–C10": 1.47, "C8–C10": 1.48, "C12–O13": 1.2}, "bader_charge_e": -0.44, "bader_charges_e": {"Rh1": 0.13, "C2": -0.09, "C4": -0.11, "C6": -0.09, "C8": -0.09, "C10": -0.09, "C12": 0.74, "O13": -1.11}, "work_function_eV": {"clean": 5.37, "with_it": 4.75}, "d_band_centre_of_the_bonded_atoms_when_clean_eV": -1.69, "largest_move_of_a_slab_atom_Å": 0.21, "wavenumbers_cm-1": "83i 102 114 120 144 155 183 189 307 323 326 342 359 408 489 581 739 744 745 776 782 874 880 886 916 954 986 1015 1184 1231 1234 1279 1310 1676 2651 3001 3012 3071 3072", "structure_Å": "Rh1 0.00 0.00 1.75; C2 -1.19 -2.69 2.20; H3 -2.15 -2.48 2.67; C4 0.00 -1.88 2.52; H5 0.00 -1.25 3.46; C6 1.19 -2.69 2.20; H7 2.15 -2.49 2.66; C8 0.74 -4.08 2.02; H9 1.28 -4.90 2.50; C10 -0.74 -4.08 2.02; H11 -1.29 -4.90 2.50; C12 0.00 3.14 1.45; O13 0.00 2.72 2.57; Rh(s) 1.40 -1.70 0.20; Rh(s) 1.43 1.01 -0.02; Rh(s) -1.40 -1.70 0.20; Rh(s) -1.43 1.01 -0.02; Rh(s) 1.34 -4.38 0.02; Rh(s) -1.34 -4.38 0.02; Rh(s) 1.34 3.67 0.07; Rh(s) -1.34 3.67 0.07"}}, "notes": ["In r²SCAN+rVV10 the top lies below the reactants or the products, so the barrier is only the rise to the higher of those."], "notes_on_the_results": {"doubts": ["RhCp(CO)* has a ligand that touches its Rh only by another atom than the usual C, which is 2.82 Å away.", "RhCp(CO)* has a ring that lies on the slab, and holds its Rh by only one carbon, so it's well on the way to splitting."]}, "run_times": ["a search for a fragment's poses with the learned potential PET-MAD (93 atoms): 840 s on 16 vCPUs (AMD EPYC).", "a search for a step's saddles with the learned potential PET-MAD (93 atoms): 1,120 s on 16 vCPUs (AMD EPYC).", "rev-vdW-DF2 search for a saddle and its ends in our DFT code, with the learned potential PET-MAD choosing the steps (93 atoms): 495 s on 16 vCPUs (AMD EPYC).", "rev-vdW-DF2 relaxation of a slab in our DFT code (80 atoms): 67 s on 16 vCPUs (Intel Xeon).", "rev-vdW-DF2 single point on a slab in our DFT code, with a search for lower electronic states, 3 runs (80 to 93 atoms): 36 to 793 s each on 16 vCPUs (AMD EPYC, Intel Xeon).", "r²SCAN+rVV10 single point on a slab in our DFT code, with a search for lower electronic states, 2 runs (80 to 93 atoms): 157 to 483 s each on 16 vCPUs (AMD EPYC, Intel Xeon).", "optB88-vdW single point on a slab in our DFT code, with a search for lower electronic states, 2 runs (80 to 93 atoms): 129 to 267 s each on 16 vCPUs (Intel Xeon).", "RPBE single point on a slab in our DFT code, with a search for lower electronic states, 2 runs (80 to 93 atoms): 153 to 175 s each on 16 vCPUs (Intel Xeon).", "searches for saddles and their ends with a learned potential, and not DFT (93 atoms): 23 s on one shared H100.", "rev-vdW-DF2 force constants of an adsorbate by finite differences in our DFT code, 3 runs (93 atoms): 560 to 733 s each on 16 vCPUs (AMD EPYC, Intel Xeon)."]}